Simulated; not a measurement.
{"title": "On amorphous HfO₂ with 6.7 F per nm², one Hf atom takes 4 OCH₃ in exchange for the surface's halide", "sort": "ligand exchange", "process": "A model of a step in thermal atomic layer etching. Materials and reagents are varied systematically, so this pair needn't be a known or workable etch.", "surface": "amorphous HfO₂ with 6.7 F per nm². The reacting atom is one of the top Hf atoms, chosen for its bonds to F. As prepared it has 5 F and 1 O as neighbours, of which 1 F is terminal. But the starting surface here is a rebuilt form that a search found, 0.21 eV below the prepared one in r²SCAN+rVV10, in which the Hf atom has 5 F and 1 O as neighbours. An O and an F beside that atom have traded sites.", "notation": "Each energy is that of its equation's right side less the left, so it's negative where energy is released. What isn't in square brackets is a gas.", "series": [{"series": "On fluorides and fluorinated surfaces, a metal atom takes 4 OCH₃ in exchange for the surface's halide", "what_changes": "the surface", "here": "amorphous HfO₂ with 6.7 F per nm²"}, {"series": "On surfaces of HfO₂ that end in a halide, a metal atom takes 4 OCH₃ in exchange for the surface's halide", "what_changes": "the face or the site", "here": "amorphous HfO₂ with 6.7 F per nm²"}, {"series": "On amorphous HfO₂ with 6.7 F per nm², one Hf atom takes 4 of an anionic ligand in exchange for the surface's halide", "what_changes": "the ligand", "here": "OCH₃"}, {"series": "On amorphous HfO₂ with 6.7 F per nm², one Hf atom takes one OCH₃ after another", "what_changes": "their number", "here": 4}, {"series": "On fluorides and fluorinated surfaces, a metal atom takes as many OCH₃ as its valence", "what_changes": "the surface", "here": "amorphous HfO₂ with 6.7 F per nm²"}], "method": {"slab": "The slab was cut from a glass that the learned potential PET-MAD-S 1.6 quenched from the melt, and that r²SCAN+rVV10 relaxed to zero stress. Its lower part is held, and carries three split water molecules. That potential placed the water, and annealed the slab, and r²SCAN+rVV10 then chose among several forms. The top's F atoms took the places of the hydroxyls from four split water molecules. For this record DFT relaxed all but the 49 held atoms of the slab's 97 (Hf₂₈H₆O₅₅F₈), in a periodic cell of 11.05 by 10.82 Å at 92° (1.19 nm²) that is 32.5 Å high.", "dft": "Plane-wave PAW DFT in our DFT code, with a cutoff of 570 eV (around which the plane waves fade out), the Γ point alone, Gaussian smearing of 0.02 eV and a dipole correction. Each gas is one molecule in a box, at the same cutoff. Structures were converged on r²SCAN+rVV10's own forces, to 0.03 eV/Å unless a doubt says otherwise, by our optimiser, in which a learned potential only chooses the next point. Each energy is then a single point with a search for lower electronic states, magnetic ones included. The values in HSE06-D3(BJ), rev-vdW-DF2, RPBE and ωB97M-V are such single points on r²SCAN+rVV10's structures, and not those methods' own minima or saddles. RPBE has no dispersion term, so can put a state that dispersion binds, as it does a large adsorbed molecule, far too high.", "search": "Each changed surface was searched with the potential PET-MAD-S 1.6, learned from r²SCAN without spin, with D3(BJ) added, in 432 to 528 relaxations from random starts, short hot dynamics, ligands placed anew and hops of anions. Only forms in which every ligand is whole and bonded to the reacting atom, and no other metal atom has moved by over 1.6 Å, were counted. Those counts include a deeper search, from new starts and with more moves of anions, for the surface with 3 OCH₃ on its Hf atom and 3 F fewer, the surface with 4 OCH₃ on its Hf atom and 4 F fewer and the surface without its Hf atom and 4 F. The vacancy was also searched without the limit on moves, which gained 0.1 eV at most. More starts were then made from these states' forms and their relatives' (with other ligands, or more or fewer, on this slab or a like one), and most were first relaxed and ranked with a second learned potential. Such a start led DFT to the given form of [the starting surface] and [the surface with 3 OCH₃ on its Hf atom and 3 F fewer]. This record's counts and times leave out that ranking, and the starts that weren't kept. Molecules' shapes and spins were searched with the learned potential OrbMol-v2. DFT relaxed the lowest one or few of each, and its own lowest is given. A lower form may exist."}, "known_errors": ["This sort missed our check against the temperatures at which chlorosilanes and TiCl₄ begin to etch fluoride powders, which tests only an order. Over 17 cases, the energy of an atom's whole removal from one flat face in r²SCAN+rVV10 put 28 of 38 like pairs (74%) in the measured order, where the mark was 75% and chance gives 50%. Those cases rest on seven slabs, and no other ligand or sort of surface was tested.", "A search with twice the effort and another seed led DFT to a form of one of the changed surfaces over 0.1 eV lower in 11 of 46 repeated cases (by up to 1.33 eV). Those repeats were made without any deeper search. On halides, slabs with 1.5 to 2.1 times the atoms changed 12 cases' energies by 0.076 eV on average (2.1% of their mean size), and by at most 0.22. VASP, on the same structures and where it found the same total moments, changed 26 cases' energies by 0.035 eV on average (1.3% of their mean size), and by at most 0.18. A finer k-mesh changed 24 cases' energies by 0.007 eV on average (0.2% of their mean size), and by at most 0.08.", "With two or more ligands on the atom, one search alone can miss a far lower form. ", "Molecules and crystals passed our check of the changes between like cases, against measured or tabulated enthalpies, which include the vibrations that these energies lack. r²SCAN+rVV10's mean errors, with their shares of the enthalpies' mean size, were 0.17 eV (5%) for 19 sublimations of halides, 0.10 eV (9%) for 13 gaseous dimers and adducts, 0.31 eV (33%) for 9 gas reactions that each exchange two to four F for Cl (half of it from InF₃ alone) and 0.33 eV (35%) for 4 reactions that form gaseous acetylacetonates. In the first two groups its values mostly lie above the enthalpies. On r²SCAN+rVV10's structures the four shares were 4, 8, 50 and 52% in HSE06-D3(BJ); 11, 10, 39 and 46% in rev-vdW-DF2; 43, 42, 41 and 53% in RPBE; 4, 5, 35 and 24% in ωB97M-V.", "Energies are electronic ones, extrapolated to no smearing, with no zero-point, thermal or entropy terms and no spin–orbit coupling. They hold for this slab and coverage, and the slab's size wasn't varied for this case.", "These are differences between minima. No barrier was calculated, nor any decomposition of the ligands, and each gas is the one written molecule, though some would condense or form larger ones."], "doubts": ["This is one patch of 1.2 nm² of one glass, whose sites differ from each other and from other patches'."], "values": [{"quantity": "energy to take up the last ligand from its acid", "definition": "[the surface with 3 OCH₃ on its Hf atom and 3 F fewer] + CH₃OH → [the surface with 4 OCH₃ on its Hf atom and 4 F fewer] + HF", "eV": {"r²SCAN+rVV10": 0.54, "HSE06-D3(BJ)": 0.47, "rev-vdW-DF2": 0.48, "RPBE": 0.66, "ωB97M-V": 0.5}, "agreement": "The 4 methods with dispersion agree on the sign, and span 0.07 eV, or 13% of r²SCAN+rVV10's value. RPBE, without dispersion, has the same sign as r²SCAN+rVV10."}, {"quantity": "energy for the atom to leave with its ligands", "definition": "[the surface with 4 OCH₃ on its Hf atom and 4 F fewer] → [the surface without its Hf atom and 4 F] + Hf(OCH₃)₄", "eV": {"r²SCAN+rVV10": 5.44, "HSE06-D3(BJ)": 5.22, "rev-vdW-DF2": 4.57, "RPBE": 2.03, "ωB97M-V": 5.67}, "agreement": "The 4 methods with dispersion agree on the sign, and span 1.10 eV, or 20% of r²SCAN+rVV10's value. RPBE, without dispersion, has the same sign as r²SCAN+rVV10."}, {"quantity": "energy for the atom to leave as its plain halide", "definition": "[the starting surface] → [the surface without its Hf atom and 4 F] + HfF₄", "eV": {"r²SCAN+rVV10": 4.53, "HSE06-D3(BJ)": 4.27, "rev-vdW-DF2": 3.63, "RPBE": 1.97, "ωB97M-V": 4.66}, "agreement": "The 4 methods with dispersion agree on the sign, and span 1.03 eV, or 23% of r²SCAN+rVV10's value. RPBE, without dispersion, has the same sign as r²SCAN+rVV10."}, {"quantity": "energy of the whole removal from this site", "definition": "[the starting surface] + 4 CH₃OH → [the surface without its Hf atom and 4 F] + Hf(OCH₃)₄ + 4 HF", "eV": {"r²SCAN+rVV10": 6.41, "HSE06-D3(BJ)": 5.97, "rev-vdW-DF2": 5.41, "RPBE": 4.07, "ωB97M-V": 6.44}, "agreement": "The 4 methods with dispersion agree on the sign, and span 1.03 eV, or 16% of r²SCAN+rVV10's value. RPBE, without dispersion, has the same sign as r²SCAN+rVV10."}, {"quantity": "energy to take up the last ligand from another reagent", "definition": "[the surface with 3 OCH₃ on its Hf atom and 3 F fewer] + Si(CH₃)₃(OCH₃) → [the surface with 4 OCH₃ on its Hf atom and 4 F fewer] + SiF(CH₃)₃", "eV": {"r²SCAN+rVV10": -0.01, "HSE06-D3(BJ)": -0.04, "rev-vdW-DF2": -0.02, "RPBE": 0.05, "ωB97M-V": -0.02}, "agreement": "The 4 methods with dispersion agree on the sign, and span 0.03 eV."}, {"quantity": "energy of the whole removal from this site by that reagent", "definition": "[the starting surface] + 4 Si(CH₃)₃(OCH₃) → [the surface without its Hf atom and 4 F] + Hf(OCH₃)₄ + 4 SiF(CH₃)₃", "eV": {"r²SCAN+rVV10": 4.23, "HSE06-D3(BJ)": 3.94, "rev-vdW-DF2": 3.4, "RPBE": 1.61, "ωB97M-V": 4.38}, "agreement": "The 4 methods with dispersion agree on the sign, and span 0.98 eV, or 23% of r²SCAN+rVV10's value. RPBE, without dispersion, has the same sign as r²SCAN+rVV10."}], "notes": ["Around the vacancy, 1 of the surface's own O has changed site. That state's energy includes this, on which the methods can differ much."], "states": {"about": "All of these are r²SCAN+rVV10's, unless a key names another method. An atom's number is its place in the cell, and a bonded neighbour is any atom within about 1.3 times the sum of the covalent radii. A slab's gap and edges are those of the whole thin slab at its k-points, surface states and underside included, so they aren't the material's own. Where a molecule has no bound empty level, its LUMO is a state of its box. The dipole is the whole cell's, and is positive where its positive end is on top. Numbers differ from state to state. Positions are those of the reacting atom, its ligands and their bonded neighbours, or of the atoms around a vacancy, with the vacuum along +z.", "each": [{"state": "the starting surface", "formula": "Hf₂₈H₆O₅₅F₈", "other_starts_relaxed_by_dft_lie_higher_by_eV": [0.21], "bonded_neighbours_Å": {"Hf55": "F97 1.88, F72 2.07, F94 2.12, F96 2.16, F95 2.20, O81 1.94"}, "bonds_that_tie_it_to_the_surface_Å": {"Hf55": [1.94, 2.07, 2.12, 2.16, 2.2]}, "bader_charges_e": {"Hf55": 2.83}, "gap_eV": {"r²SCAN+rVV10": 4.42, "HSE06-D3(BJ)": 5.53}, "band_edges_from_the_vacuum_eV": {"r²SCAN+rVV10": {"highest_filled": -7.47, "lowest_empty": -3.05}, "HSE06-D3(BJ)": {"highest_filled": -8.19, "lowest_empty": -2.66}}, "dipole_e_Å": -0.63, "positions_Å": "Hf55 4.42 5.08 17.03; F72 5.22 3.18 17.17; O81 6.02 6.02 16.47; F94 3.00 6.65 17.15; F95 2.74 3.65 16.98; F96 3.51 5.46 15.11; F97 4.49 5.29 18.90"}, {"state": "the surface with 3 OCH₃ on its Hf atom and 3 F fewer", "formula": "Hf₂₈C₃H₁₅O₅₈F₅", "other_starts_relaxed_by_dft_lie_higher_by_eV": [0.21, 0.21, 0.21, 0.32, 0.32, 0.38, 0.41], "bonded_neighbours_Å": {"Hf55": "F94 1.91, F93 2.13, O80 1.95, O105 2.12, O95 2.19, O100 2.32"}, "bonds_that_tie_it_to_the_surface_Å": {"Hf55": [1.95, 2.13]}, "ligands'_bonds_to_metal_atoms_Å": ["OCH₃: O95–Hf55 2.19, O95–Hf83 2.11", "OCH₃: O100–Hf55 2.32, O100–Hf73 2.68, O100–Hf78 2.15", "OCH₃: O105–Hf55 2.12, O105–Hf73 2.17"], "rise_from_its_starting_place_Å": -0.03, "bader_charges_e": {"Hf55": 2.77, "O95": -1.26, "O100": -1.27, "O105": -1.26, "sum over the ligands": -2.04}, "gap_eV": {"r²SCAN+rVV10": 4.44, "HSE06-D3(BJ)": 5.55}, "dipole_e_Å": 0.06}, {"state": "the surface with 4 OCH₃ on its Hf atom and 4 F fewer", "formula": "Hf₂₈C₄H₁₈O₅₉F₄", "other_starts_relaxed_by_dft_lie_higher_by_eV": [0.0, 0.13, 0.28, 0.33, 0.41, 0.45], "bonded_neighbours_Å": {"Hf55": "O109 1.90, O79 1.96, O104 2.14, O94 2.20, O99 2.34, F93 2.15"}, "bonds_that_tie_it_to_the_surface_Å": {"Hf55": [1.96, 2.15]}, "ligands'_bonds_to_metal_atoms_Å": ["OCH₃: O94–Hf55 2.20, O94–Hf82 2.11", "OCH₃: O99–Hf55 2.34, O99–Hf72 2.68, O99–Hf77 2.16", "OCH₃: O104–Hf55 2.14, O104–Hf72 2.16", "OCH₃: O109–Hf55 1.90"], "rise_from_its_starting_place_Å": 0.05, "bader_charges_e": {"Hf55": 2.73, "O94": -1.27, "O99": -1.27, "O104": -1.26, "O109": -1.24, "sum over the ligands": -2.69}, "gap_eV": {"r²SCAN+rVV10": 4.44, "HSE06-D3(BJ)": 5.54}, "band_edges_from_the_vacuum_eV": {"r²SCAN+rVV10": {"highest_filled": -5.84, "lowest_empty": -1.4}, "HSE06-D3(BJ)": {"highest_filled": -6.56, "lowest_empty": -1.02}}, "dipole_e_Å": 0.47, "positions_Å": "Hf55 4.44 5.08 17.09; Hf72 4.72 1.62 15.96; Hf77 1.86 3.22 15.06; O79 6.05 6.05 16.52; Hf82 1.90 6.93 15.40; F93 3.52 5.45 15.18; O94 2.97 6.72 17.21; C95 2.86 7.59 18.34; H96 2.43 7.05 19.18; H97 3.86 7.95 18.62; H98 2.23 8.44 18.09; O99 2.91 3.32 16.95; C100 2.17 3.05 18.15; H101 1.54 2.16 18.01; H102 2.87 2.85 18.96; H103 1.55 3.90 18.41; O104 5.43 3.20 17.24; C105 6.75 3.25 17.81; H106 6.99 2.29 18.26; H107 7.49 3.46 17.03; H108 6.78 4.04 18.56; O109 4.49 5.23 18.98; C110 4.47 5.43 20.36; H111 3.47 5.24 20.76; H112 5.17 4.74 20.85; H113 4.75 6.45 20.61"}, {"state": "CH₃OH", "formula": "CH₄O", "bonded_neighbours_Å": {"H1": "O2 0.96"}, "bader_charges_e": {"H1": 0.56, "O2": -1.11}}, {"state": "HF", "formula": "HF", "bonded_neighbours_Å": {"H1": "F2 0.92"}, "bader_charges_e": {"H1": 0.72, "F2": -0.72}}, {"state": "the surface without its Hf atom and 4 F", "formula": "Hf₂₇H₆O₅₅F₄", "other_starts_relaxed_by_dft_lie_higher_by_eV": [0.21, 0.35, 0.42], "bonded_neighbours_Å": {"F92": "Hf82 1.91", "Hf82": "F92 1.91, O81 1.96, O67 1.99, O76 2.11, O54 2.18", "Hf77": "O23 2.00, O51 2.01, O73 2.07, O76 2.15, O53 2.24, O64 2.26", "Hf72": "O23 1.98, O57 1.99, O51 2.07, O65 2.08, F80 2.23, F75 2.34", "Hf70": "F69 1.89, O55 2.01, O78 2.05, O60 2.07, O66 2.11", "Hf24": "O44 2.00, O64 2.01, O25 2.02, O51 2.08, O10 2.11, O79 2.23", "O79": "Hf48 1.99, Hf38 2.20, Hf24 2.23", "Hf38": "O34 1.99, O29 2.05, O10 2.09, O55 2.13, O79 2.20, O83 2.29, O44 2.34"}, "gap_eV": {"r²SCAN+rVV10": 4.35, "HSE06-D3(BJ)": 5.45}, "dipole_e_Å": -0.44, "positions_Å": "Hf24 4.00 3.95 12.77; Hf38 6.21 5.76 11.69; Hf70 7.59 6.55 15.21; Hf72 4.60 1.57 15.97; Hf77 2.01 3.12 15.26; O79 4.14 6.14 12.36; Hf82 1.89 7.03 15.51; F92 3.17 6.84 16.91"}, {"state": "Hf(OCH₃)₄", "formula": "HfC₄H₁₂O₄", "bonded_neighbours_Å": {"Hf1": "O17 1.92, O12 1.92, O7 1.92, O2 1.92"}, "bader_charges_e": {"Hf1": 2.65, "O2": -1.27, "O7": -1.27, "O12": -1.27, "O17": -1.27}, "homo_lumo_gap_eV": {"r²SCAN+rVV10": 6.07, "HSE06-D3(BJ)": 6.58}, "positions_Å": "Hf1 8.80 9.54 8.82; O2 7.81 7.98 8.30; C3 7.09 6.85 7.92; H4 6.53 6.44 8.77; H5 6.38 7.09 7.12; H6 7.77 6.07 7.55; O7 10.66 9.26 8.47; C8 12.02 9.06 8.22; H9 12.61 9.24 9.12; H10 12.20 8.03 7.89; H11 12.37 9.74 7.44; O12 8.18 11.05 7.82; C13 7.74 12.15 7.10; H14 8.55 12.58 6.51; H15 6.93 11.87 6.42; H16 7.36 12.93 7.78; O17 8.54 9.86 10.69; C18 8.35 10.10 12.05; H19 9.30 10.14 12.58; H20 7.83 11.05 12.20; H21 7.74 9.30 12.50"}, {"state": "HfF₄", "formula": "HfF₄", "bonded_neighbours_Å": {"Hf1": "F5 1.89, F2 1.89, F4 1.89, F3 1.89"}, "bader_charges_e": {"Hf1": 2.78, "F5": -0.69}}, {"state": "Si(CH₃)₃(OCH₃)", "formula": "SiC₄H₁₂O", "bonded_neighbours_Å": {"Si1": "O14 1.65, C6 1.86, C10 1.87, C2 1.87"}, "bader_charges_e": {"Si1": 3.05, "C10": -0.73, "O14": -1.42}}, {"state": "SiF(CH₃)₃", "formula": "SiC₃H₉F", "bonded_neighbours_Å": {"Si1": "F2 1.61, C11 1.86, C3 1.86, C7 1.86"}, "bader_charges_e": {"Si1": 3.06, "F2": -0.88, "C11": -0.75}}]}, "run_times": ["r²SCAN+rVV10 relaxation in our DFT code, with the learned potential PET-MAD choosing the steps, 27 runs (92 to 113 atoms): 44 to 337 s each on 16 vCPUs (AMD EPYC, AMD EPYC 9755, Intel Xeon, Intel Xeon 6975P-C).", "r²SCAN+rVV10 single point in our DFT code, with a search for lower electronic states, 27 runs (92 to 113 atoms): 86 to 1,238 s each on 16 vCPUs (AMD EPYC, AMD EPYC 9755, Intel Xeon).", "search for low forms with the learned potential PET-MAD and D3(BJ), 10 runs (92 to 113 atoms): 801 to 3,564 s each on 16 vCPUs (AMD EPYC, Intel Xeon).", "search for low forms with the learned potential PET-MAD and D3(BJ), 2 runs (92 to 97 atoms): 1,340 to 1,864 s each on 32 vCPUs (AMD EPYC, Intel Xeon).", "rev-vdW-DF2 single point in our DFT code, with a search for lower electronic states, 5 runs (92 to 113 atoms): 72 to 176 s each on 16 vCPUs (AMD EPYC, AMD EPYC 9755, Intel Xeon 6975P-C).", "RPBE single point in our DFT code, with a search for lower electronic states, 5 runs (92 to 113 atoms): 41 to 118 s each on 16 vCPUs (AMD EPYC, AMD EPYC 9755, Intel Xeon 6975P-C).", "HSE06-D3(BJ) single point in our DFT code, with a search for lower electronic states, 2 runs (97 to 109 atoms): 20 to 21 s each on one H100.", "ωB97M-V single point in our DFT code, with a search for lower electronic states, 2 runs (97 to 109 atoms): 52 to 56 s each on one H100.", "HSE06-D3(BJ) single point in our DFT code, with a search for lower electronic states, 2 runs (92 to 113 atoms): 822 to 1,082 s each on 16 vCPUs (AMD EPYC 9755, Intel Xeon).", "ωB97M-V single point in our DFT code, with a search for lower electronic states, 2 runs (92 to 113 atoms): 2,588 to 2,653 s each on 16 vCPUs (AMD EPYC).", "search for a molecule's low forms with the learned potential OrbMol-v2, 6 runs (2 to 21 atoms): 9 to 42 s each on 8 vCPUs (AMD EPYC, Intel Xeon).", "r²SCAN+rVV10 relaxation of a molecule in our DFT code, with the learned potential OrbMol-v2 choosing the steps, 6 runs (2 to 21 atoms): 12 to 70 s each on 16 vCPUs (AMD EPYC).", "r²SCAN+rVV10 single point of a molecule in our DFT code, with a search for lower electronic states, 5 runs (2 to 18 atoms): 32 to 57 s each on 8 vCPUs (AMD EPYC).", "rev-vdW-DF2 single point of a molecule in our DFT code, with a search for lower electronic states, 5 runs (2 to 18 atoms): 18 to 36 s each on 8 vCPUs (AMD EPYC).", "RPBE single point of a molecule in our DFT code, with a search for lower electronic states, 5 runs (2 to 18 atoms): 9 to 18 s each on 8 vCPUs (AMD EPYC).", "HSE06-D3(BJ) single point of a molecule in our DFT code, with a search for lower electronic states, 3 runs (2 to 14 atoms): 19 to 38 s each on 8 vCPUs (AMD EPYC).", "ωB97M-V single point of a molecule in our DFT code, with a search for lower electronic states, 2 runs (2 to 6 atoms): 66 to 80 s each on 8 vCPUs (AMD EPYC).", "HSE06-D3(BJ) single point in our DFT code, with a search for lower electronic states (92 atoms): 20 s on one H200.", "ωB97M-V single point in our DFT code, with a search for lower electronic states (92 atoms): 46 s on one H200.", "r²SCAN+rVV10 single point of a molecule in our DFT code, with a search for lower electronic states (21 atoms): 75 s on 16 vCPUs (AMD EPYC).", "rev-vdW-DF2 single point of a molecule in our DFT code, with a search for lower electronic states (21 atoms): 28 s on 16 vCPUs (AMD EPYC).", "RPBE single point of a molecule in our DFT code, with a search for lower electronic states (21 atoms): 20 s on 16 vCPUs (AMD EPYC).", "HSE06-D3(BJ) single point of a molecule in our DFT code, with a search for lower electronic states, 3 runs (5 to 21 atoms): 10 to 11 s each on one H200.", "ωB97M-V single point of a molecule in our DFT code, with a search for lower electronic states, 3 runs (14 to 21 atoms): 18 to 30 s each on one H200.", "ωB97M-V single point of a molecule in our DFT code, with a search for lower electronic states (5 atoms): 17 s on one H100.", "a run of our DFT code that needed more memory (14 atoms): 55 s on 8 vCPUs (AMD EPYC)."]}